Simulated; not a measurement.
{"material": "amorphous In₇₄Hf₂₁Sn₅ oxide", "nominal_atomic_percent": {"Hf": 7.98, "In": 28.14, "O": 61.98, "Sn": 1.9}, "how_its_cells_were_made": "The learned potential PET-MAD-S 1.6 cooled 6 melts of about 100 atoms (starting temperature 4200 to 4300 K) at 92 to 820 K/ps, with its pressure corrected to DFT's, to 45% of their starting temperature, and then to 300 K in a few ps. VASP, in r²SCAN+rVV10 without spin, then relaxed each glass's atoms and volume at 0 K. Springs kept the hot anions from pairing. So fast a quench leaves more disorder than a real glass has, and the composition may really crystallise or unmix.", "cells": 6, "density": {"method": "The volume that VASP's r²SCAN+rVV10 gave after the learned potential's quench.", "known_error": "It was 4% from the measured density (root mean square) in 45 oxide glasses and dense films.", "g_per_cm3": 7.39}, "thermal_conductivity": {"method": "Calculated by the harmonic theory of Allen and Feldman, in r²SCAN+rVV10 without spin, by our plane-wave PAW DFT code. That relaxed each cell's atoms again at its volume, to 0.003 eV/Å, and found its force constants by perturbation theory, at 500 eV and Γ. They were interpolated to 4×4×4 wavevectors, with the long-ranged forces of the Born charges. A mode's diffusivity sums its couplings to the others by the heat flux, and we gave that sum's delta function a Gaussian's standard deviation of 1 meV, which is four spacings of the lower half of the modes. The modes have Bose–Einstein statistics, and the structure is frozen at every temperature. Anharmonicity, the long free paths of sound waves, any electrons' heat and a film's interfaces are left out.", "known_error": "It usually reads low, and it failed its check on films. For about 55 bulk oxide glasses at room temperature, it gave a median 0.8 of the measured value, and 0.65 to 1.1 for eight in ten. About a quarter of those were measured as diffusivities, which we multiplied by our own heat capacities. For 19 oxide and nitride films the median was 0.8 too, but that range was 0.5 to 1.6, and it predicted the changes between one laboratory's films no better than assuming none. In–Zn and In–Ga–Zn oxides read 0.45 to 0.75, and no oxide of Hf or Zr could be checked. Other temperatures are nearly unchecked, and the cold values can be much lower still, as Si₃N₄'s was at 100 K.", "numerical_tests": "In tests on three to fourteen oxide cells each, other k-points, a higher cutoff or HSE06 moved the value at 300 K by under 2%. Twice the atoms moved Al₂O₃'s by 2%, and SiO₂'s by −1 ± 8%. VASP's force constants, with our own sum, agreed within 3% in two cells.", "at_300_k_w_per_m_k": 0.797, "its_standard_error_over_the_cells": 0.02, "by_cell_at_300_k_w_per_m_k": {"1": 0.768, "2": 0.808, "3": 0.836, "4": 0.859, "5": 0.768, "6": 0.744}, "thermal_diffusivity_at_300_k_mm2_per_s": 0.323, "by_temperature_w_per_m_k": {"100 K": 0.432, "150 K": 0.575, "200 K": 0.677, "250 K": 0.748, "300 K": 0.797, "400 K": 0.857, "500 K": 0.889, "600 K": 0.908}}, "minimum_thermal_conductivity": {"method": "Cahill and Pohl's formula, for comparison, with the speeds of sound from Voigt's averages of VASP's r²SCAN+rVV10 elastic constants. For those a learned potential proposed how the ions follow a strain.", "known_error": "For about 75 oxides and nitrides, the value at 300 K was a median 1.0 times the measured one, and 0.7 to 1.6 for eight in ten. Such cells' Young's moduli average about a fifth under the measured ones, so the speeds are probably a tenth low.", "longitudinal_and_transverse_speeds_km_per_s": [4.79, 2.39], "at_300_k_w_per_m_k": 0.86, "at_high_temperature_w_per_m_k": 0.95}, "thermodynamics": {"method": "Our harmonic sums over the same r²SCAN+rVV10 modes of our DFT code, at constant volume.", "known_error": "They weren't checked against measurements. They leave out anharmonicity, expansion, the glass transition and the configurational entropy.", "heat_capacity_j_per_g_k": {"100 K": 0.152, "150 K": 0.219, "200 K": 0.271, "250 K": 0.308, "300 K": 0.335, "400 K": 0.368, "500 K": 0.386, "600 K": 0.397}, "vibrational_entropy_at_300_k_j_per_k_and_mole_of_atoms": 22.2, "zero_point_energy_mev_per_atom": 61.6}, "vibrations": {"method": "Our sums over the same harmonic r²SCAN+rVV10 modes and Allen–Feldman diffusivities of our DFT code, with the cells pooled. A participation ratio is 1 where all atoms share a mode's energy equally.", "known_error": "They weren't checked against measurements. In four cells of various glasses, VASP's wavenumbers agreed within about 5 cm⁻¹ (root mean square). So small a cell describes the lowest band poorly, and overstates a localised mode's participation ratio.", "columns": ["per cent of the modes", "their mean diffusivity in mm²/s", "per cent of the conductivity at 300 K", "their mean participation ratio at Γ", "per cent of the infrared intensity at Γ, by the Born charges of every cell"], "by_wavenumber_per_cm": {"0 to 50": [2.2, 0.744, 6.3, 0.21, 0.2], "50 to 100": [10.0, 0.441, 17.1, 0.27, 1.2], "100 to 150": [11.9, 0.4, 18.1, 0.31, 2.1], "150 to 200": [10.0, 0.358, 13.3, 0.35, 4.3], "200 to 250": [8.5, 0.253, 7.7, 0.35, 6.1], "250 to 300": [6.5, 0.209, 4.6, 0.31, 9.6], "300 to 350": [6.8, 0.253, 5.5, 0.29, 14.5], "350 to 400": [6.7, 0.29, 5.9, 0.27, 15.4], "400 to 450": [7.1, 0.305, 6.1, 0.29, 15.4], "450 to 500": [6.8, 0.291, 5.2, 0.29, 10.8], "500 to 550": [6.2, 0.269, 4.0, 0.27, 7.7], "550 to 600": [5.5, 0.246, 3.0, 0.25, 5.1], "600 to 650": [5.2, 0.201, 2.0, 0.2, 3.5], "650 to 700": [3.7, 0.148, 1.0, 0.14, 2.3], "700 to 750": [2.3, 0.079, 0.3, 0.09, 1.3], "750 to 800": [0.7, 0.016, 0.0, 0.03, 0.6]}}, "dielectric_response": {"method": "Perturbation theory in r²SCAN+rVV10 by our DFT code, on a shifted 2×2×2 mesh, with the ions' part from the harmonic modes at Γ. One soft mode can dominate that part in a cell, so these are medians over every cell.", "known_error": "These weren't themselves checked against measurements. In 356 oxide cells both constants were a median 2% above those of a method in VASP, whose static constant erred by about 25% against measured oxides. That one was 1.6 to 1.8 times too high for five of nine films with much La or Zr, and only 0.4 to 0.6 of the four highest measured constants, those of Nb₂O₅, SrTa₂O₆, LaLuO₃ and a bismuth borate.", "electronic_dielectric_constant": 4.38, "static_dielectric_constant": 16.5, "mean_born_charges_e": {"Hf": 4.85, "In": 3.3, "O": -2.24, "Sn": 4.0}}, "notes_on_the_results": {"remarks": ["2 of the 6 melts showed Bragg peaks at first, and ended amorphous only when cooled again, faster."]}, "run_times": ["r²SCAN+rVV10 relaxation, perturbation theory with a field and Allen–Feldman sums in our DFT code, 6 runs (100 atoms): 664 to 809 s each on 16 vCPUs (AMD EPYC)."]}